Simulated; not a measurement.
{"formula": "C2H8Cl5Hg2N", "space_group": "P2_1/c", "property": "band gap under pressure", "method": {"name": "r²SCAN+rVV10, from cells of slightly less and more volume with the shape and atoms relaxed, at 0 K", "program": "dft", "known_error": "In our tests of r²SCAN on nine mostly stiff crystals without moments, the gap's dE/d ln V was on average 1.0 eV from the measured one and its dE/dP 7 meV per GPa, though a soft crystal's error per GPa can be many times that."}, "notes": ["Its molecules, chains or layers are only weakly bound to one another, so the modulus, and any slope per GPa, is rough.", "The slopes leave out spin–orbit coupling, which can change them.", "The remaining notes are on the crystal's structure and ground state.", "The gap in r²SCAN+rVV10 is typically 20 to 30% too narrow, by our tests."], "values": {"gap_slope_with_pressure_meV_per_GPa": -135, "gap_slope_with_log_volume_eV": 1.82, "least_direct_gap_slope_with_log_volume_eV": 1.61, "hydrostatic_bulk_modulus_GPa": 13.5}, "structure": {"cell": {"a": 10.381, "b": 6.867, "c": 16.427, "beta": 112.01}, "sites": [["N", "4e", 0.0984, 0.1863, 0.1535], ["H", "4e", -0.0074, 0.5508, 0.6803], ["H", "4e", 0.0377, 0.1819, 0.5293], ["H", "4e", 0.0795, 0.6007, 0.6073], ["H", "4e", 0.0438, 0.2144, 0.6747], ["H", "4e", 0.079, 0.537, 0.4295], ["H", "4e", 0.1925, 0.1746, 0.0606], ["H", "4e", 0.1964, 0.0921, 0.6091], ["H", "4e", 0.1898, 0.1556, 0.2055], ["Hg", "4e", 0.3347, 0.6158, 0.9068], ["Hg", "4e", 0.496, 0.1026, 0.8545], ["C", "4e", 0.0166, 0.0041, 0.1257], ["C", "4e", 0.1339, 0.2213, 0.5828], ["Cl", "4e", 0.1115, 0.4641, 0.8551], ["Cl", "4e", 0.2782, 0.7261, 0.5571], ["Cl", "4e", 0.2686, 0.5414, 0.2966], ["Cl", "4e", 0.4049, 0.0478, 0.269], ["Cl", "4e", 0.4351, 0.2452, 0.5199]], "relaxed_in": "r²SCAN+rVV10", "starting_structure": "a calculated one from the Materials Project"}, "ground_state": {"method": "r²SCAN+rVV10", "program": "dft", "energy_above_hull_meV_per_atom": 42, "band_gap_eV": 2.94, "band_gap_with_spin_orbit_eV": 2.9, "magnetic_order": "none"}, "notes_on_the_results": {"notes": ["With 2% less and more volume (steps of 0.02 in ln V), and the shape and atoms relaxed, the pressure changes by +0.29 and −0.25 GPa, which is a bulk modulus of 13.5 GPa. Each 1% of volume changes a by 0.18%, b by 0.27% and c by 0.59%, and the angles too.", "The r²SCAN+rVV10 gap changes by −36 meV when squeezed and by +37 meV when stretched, so dE/d ln V is 1.82 eV and dE/dP is −134.8 meV per GPa.", "The least direct gap changes by −32 meV when squeezed and by +32 meV when stretched, so its dE/d ln V is 1.61 eV and its dE/dP is −119.4 meV per GPa."]}, "run_times": {"this_property": ["r²SCAN+rVV10 relaxation in a fixed cell, 9 runs (72 atoms, 36 k-points): from 23 s (4 steps) to 2.0 min (8 steps) on 16 vCPUs, summing to 11 min.", "r²SCAN+rVV10 single point with band energies, 3 runs (72 atoms, 12 k-points, bands at 34 k-points): 16 to 47 s each on 16 vCPUs, summing to 1.7 min.", "Together these used 3.4 vCPU-hours."]}}